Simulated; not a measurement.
{"formula": "RbPaS3", "space_group": "Pm-3m", "property": "point defect", "of": {"defect": "F on S's site"}, "method": {"name": "r²SCAN+rVV10 supercell at one k-point, searched from several starting structures in PBEsol, corrected for its size, and set against HSE06's band edges", "program": "VASP 6.6.1, with our DFT code for the band edges and the permittivity, and pydefect 0.10.1 for the correction"}, "notes": ["Charges from +1 to −1 were calculated, in a supercell of 50 atoms whose images lie 11.7 Å apart. There, at one mean-value k-point, away from Γ, VASP relaxed nine defect structures with PBEsol, and then, with r²SCAN+rVV10, the best at each charge that the defect held. A relaxation stops, often at its first step in the second functional, once it is predicted to gain under 4 meV more in the first or 8 meV in the second, and that gain is counted. One that runs out of steps may have up to 50 meV left. The size correction (after Kumagai and Oba) uses a static permittivity of 26.", "Only the nearest neighbours are listed, so longer bonds may be left out.", "The remaining notes are on the crystal's structure and ground state.", "Few compounds of Pa have been made, so a missing competing phase is likelier than usual.", "The gap in r²SCAN+rVV10 is typically 20 to 30% too narrow, by our tests.", "With spin–orbit coupling a gap in r²SCAN+rVV10 is usually too narrow, so it needn't be nearer the real one than the gap without."], "values": {"host_band_gap_eV": 2.12, "stable_charges": [1, 0], "transition_levels": [{"charges": "+1/0", "above_valence_band_eV": 1.51, "below_conduction_band_eV": 0.62}], "formation_energy_with_fermi_level_at_valence_band_top_eV": {"+1": -0.84, "0": 0.67}, "formation_energy_with_fermi_level_in_mid_gap_eV": 0.23, "growth_for_these_energies": {"favours_the_defect": "most", "chemical_potentials_from_elements_at_0_K_eV": {"F": -4.55, "S": -1.45}, "in_equilibrium_with": ["solid RbPa₂S₅ from OQMD", "solid Rb₇Pa₆F₃₂ (structure by analogy)", "solid Rb₂Pa₂S₅ from Alexandria"]}, "unpaired_electrons": {"+1": 0, "0": 1}, "capture_of_a_carrier": {"charge_before": 0, "captures": "hole", "zero_phonon_line_eV": 1.51, "relaxation_energy_eV": 0.29, "mean_phonon_energy_meV": 50, "huang_rhys_factor": 5.7, "classical_barrier_to_nonradiative_capture_eV": 1.3, "emission_peak_if_radiative_eV": 1.22, "emission_width_at_300_K_eV": 0.33}}, "structure": {"cell": {"a": 5.238}, "sites": [["Rb", "1a", 0, 0, 0], ["Pa", "1b", 0.5, 0.5, 0.5], ["S", "3c", 0, 0.5, 0.5]], "relaxed_in": "r²SCAN+rVV10", "starting_structure": "a calculated one from the Open Quantum Materials Database"}, "ground_state": {"method": "r²SCAN+rVV10", "program": "our DFT code", "energy_above_hull_meV_per_atom": 0, "magnetic_order": "none"}, "notes_on_the_results": {"notes": ["Aligned by the mean electrostatic potential, HSE06's valence-band top lies 0.27 eV below r²SCAN+rVV10's, and its conduction-band bottom 0.33 eV above r²SCAN+rVV10's, whose gap is 1.52 eV with the supercell's settings. These values leave out spin–orbit coupling, which narrows the ground state's gap by 0.28 eV. Unless it is said below, a deep level stays put while those edges move, so its depth changes by that edge's shift.", "At a charge of +1, it has 2 Pa at 2.37 to 2.50 Å, where S had 2 Pa at 2.62 Å. At a charge of 0, with one unpaired electron and 88% of the atoms' spin on two Pa, it has 2 Pa at 2.38 to 2.45 Å, where S had 2 Pa at 2.62 Å.", "At a charge of 0 the defect can capture a hole from the valence-band top, which frees 1.51 eV. The atoms then move, by 1.6 amu^½ Å in mass-weighted distance, and give 0.29 eV to phonons, so the emission peaks at 1.22 eV. Of that relaxation, 0.16 eV is the correction for the cell's size, mostly for the ions' polarisation beyond it. The motion and its forces are only those within the cell. By the forces that set off that motion, the phonons' mean energy is 50 meV, and so the Huang–Rhys factor is 5.7. That makes the band 0.28 eV wide at half its height in the cold, and 0.33 eV at 300 K. The two states' parabolas cross 1.3 eV up, which is the classical barrier to capture without light. Any error in HSE06's gap passes into these energies. Stiff modes rule the phonons' mean energy, so the Huang–Rhys factor is a lower bound. In our tests in GaN, this method's emission peaks were 0.15 to 0.9 eV too low.", "Much of the conduction-band bottom lies on Pa, whose 5f levels r²SCAN+rVV10 misplaces, so the defect's levels are less sure than usual. At a charge of −1 the extra electrons spread widely from each of the search's usual starting structures that settled in PBEsol, whose conduction band lies too low. A DX centre isn't ruled out.", "F₂ is taken as no richer than at 1000 K and 1 bar, and all else is at 0 K. With the Fermi level less than 0.84 eV above the valence-band top its energy is below zero, so it would form until it had pushed the Fermi level back."], "on_the_method": {"known_error": "Twenty donors' levels were 0.15 eV from measured ones on average, but the seven deeper than 0.1 eV were 0.4 off and the worst 1.4; formation energies were 0.5 eV off for Schottky and Frenkel pairs, nearly all in halides, and a like calculation of neutral oxygen vacancies was 0.8 eV off."}}, "run_times": {"this_property": ["Our DFT code, r²SCAN single point, 2 runs (5 atoms): 4 s (54 k-points) and 6 s (256 k-points) on 4 vCPUs (AMD EPYC).", "Our DFT code, r²SCAN single point with band energies, 3 runs (5 atoms): from 4 s (54 k-points, bands at 9 k-points) to 6 s (128 k-points, bands at 4 k-points) on 4 vCPUs, summing to 16 s.", "Our DFT code, HSE06 single point (5 atoms, 54 k-points): 8 s on 16 vCPUs (Intel Xeon).", "Our DFT code, r²SCAN DFPT Γ-point phonons, permittivity and Born charges with their ground state (5 atoms, 5×5×5 k-mesh, 6×6×6 k-mesh for the field's response in a reduced basis, 10×10×10 k-mesh for the sum of the electric susceptibility): 2.3 min on 4 vCPUs (Intel Xeon).", "pydefect, finite-size charge corrections, 15 runs: 2 to 3 s each on 4 vCPUs (AMD EPYC), summing to 35 s.", "Its runs, timed or not, include those on the perfect crystal, and any on an element, but not those behind its hull of competing phases."]}}